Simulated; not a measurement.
{"subject": "A step of wet etching: the Ge–H bond of GeH(GeH₃)₂–H, attacked in water by H₂O₂, as an oxidant, with 2 further water molecules", "context": "The cluster is a free molecule that stands for one site of germanium, with no lattice to hold it. The etchant is met in peroxide baths. Clusters and etchants are crossed systematically, so this needn't be a workable etch, and one step's rate isn't a film's etch rate.", "cluster_smiles": "[GeH3][GeH:1]([GeH3])[H:2]", "etchant_smiles": "[OH:3][OH:4]", "numbered_atoms": "1 is the centre, 2 leaves it, and 3 or an atom like it attacks, and parts from 4. Protons on N, O, S and halogens are free to move, so the names are of the starting forms.", "total_charge": 0, "method": {"search": "A learned potential (OrbMol-v2), with a correction for the solvent that we fitted to DFT, searched at random for the complexes, intermediates and saddles, with protons passing directly or by way of the other molecules. It kept only paths on which the named etchant breaks the named bond, though a water may bind the centre too, and which leave the cluster's other bonds whole. So an attack by another of the molecules, on another bond or on a capping group may be faster. Most of that search ran on a quicker network that we taught to copy the potential, which then refined the lowest. All structures are closed shells, so no path by way of radicals, or of the solid's own electrons and holes, was searched.", "structures_and_vibrations": "B3LYP-D4 in PySCF, in a C-PCM continuum of water with SMD's radii (but at least 2 Å for metals), then converged the lowest candidates, followed each saddle downhill to both its ends by relaxations in short steps, and gave the vibrations, by differences of its forces. Its basis is def2-SVP on H to F, and def2-TZVP on heavier atoms without the main groups' f functions, with diffuse functions on N, chalcogens and halogens. Every structure, vibration and energy here is from DFT or beyond. ", "energies": "Final energies are single points by PySCF, in the def2-TZVPD basis with density fitting, in SMD's continuum of water at 25 °C, with SMD18's radii for Br and I and at least 2 Å for each metal. Elements past Kr have def2's scalar-relativistic core potentials, and there is no other relativity, no spin–orbit coupling and no counterpoise correction. The second continuum is C-PCM, with 1.2 times the van der Waals radii (1.32 Å for H, and at least 2.4 Å for metals) and no surface tensions. The values in a vacuum are on the same structures. There most ions with two or more negative charges don't bind their last electrons, which only the basis holds in. CCSD(T) is a composite estimate of its basis limit in a vacuum, with ωB97M-V's solvation energy added: Hartree–Fock in quadruple zeta, MP2's correlation extrapolated from triple and quadruple zeta (both by PySCF), and Psi4's DLPNO-CCSD(T) less its local MP2 in triple zeta, with its normal cut-offs, but for a tight one on pairs and looser ones on triples. The bases are jun-cc-pV(n+d)Z for H, B to F and Al to Cl, cc-pwCVnZ for the d block, and aug-cc-pwCVnZ less its highest diffuse shell for the heavier p block, with core potentials from Cu on. The d block's outer cores and the heavier p block's d shells are correlated, and other cores are frozen. On 14 small reactions of ours, the local approximation was 0.014 eV (0.6% of their mean size) from canonical CCSD(T) on average, and at most 0.04 eV (3%), and bound every complex a little too weakly.", "charges_and_bond_orders": "Charges, Wiberg's bond orders (both in intrinsic atomic orbitals) and frontier levels are ωB97M-V's in SMD. Atoms are numbered by their lines in that point's own structure, and angles are in degrees.", "free_energies": "A free energy adds to each method's energy the zero-point and thermal terms of a rigid rotor and harmonic oscillator, with Grimme's free-rotor entropy for soft modes, at 1 mol/L. Each state is the lowest arrangement that was found for it, with no symmetry number or entropy of conformers, so values are for one bond. Changes of conformer and of hydrogen bonds, the moves of protons away from an intermediate's centre or within the reactants' and products' complexes, and a metal's uptake of water are all taken to be fast.", "barriers_and_rates": "The barrier is the largest rise in free energy along the path, from the separate reactants, their complex, or any intermediate that is reached before that rise's top. B3LYP-D4, with estimated thermal terms, judges which minima off the path are so reached. But where such a minimum seemed deep enough to raise the barrier, and its way in lay within about 30 kJ/mol of that top, ωB97M-V at 25 °C settles it for all methods. Every method's barrier is along the path that is lowest by ωB97M-V, which needn't be its own lowest. Rates are Eyring's, with no tunnelling or recrossing. The continuum is that of pure water at 25 °C at every temperature, which is a rough stand-in for a hot or concentrated bath, and its own entropy is counted in the energy. Bringing molecules together costs a gas's entropy here, so a barrier from the separate reactants probably grows too fast with temperature, by roughly 15 kJ/mol in 100 K, and these rates give no reliable activation energy."}, "known_errors": "These calculations missed their check against measurements, in every method. On 31 measured rates of molecules in water, ωB97M-V's barriers are 13 kJ/mol (17%) off on average, which is over a hundredfold in rate. It orders 49 of 53 clearly different pairs of molecules' rates rightly, but its differences are about as far off as the measured ones are large. Against 19 etch rates of Si, Ge and their compounds, each taken as one site's barrier, it's 27 kJ/mol (30%) off, and orders only 16 of 21 clear pairs rightly, so it doesn't predict selectivities. Its 22 activation energies are 30 kJ/mol (51%) too low on average. No molecule tested an oxidation, fluoride's attack on Si, or any bond of Si or Ge but Si–O, and nothing tested HfO₂, ZrO₂, a low-k film or any III–V compound but AlN. For bonds of Ge, ωB97M-V rightly makes SiGe slower than Si in TMAH, but with a barrier 40 kJ/mol (46%) too high. That of Ge in H₂O₂ is 57 (83%) too high, which wrongly makes it slower than Si there, though it really etches far faster. In our oxidations by peroxides, ωB97M-V is on average 14 kJ/mol (about 12% of the barrier) above CCSD(T) at 100 highest saddles whose O–O is over 1.7 Å, by up to 49, but on average level with it at 292 shorter ones. So a barrier with a long O–O is probably too high, and its choice between two mechanisms with unlike O–O lengths is unreliable. The products' complex is the lowest oxidised form that was found, which may lie further steps beyond the last saddle. In our own tests, three new searches in place of the one, with an earlier and less thorough way of following them up, moved 102 barriers by 4 kJ/mol (6%) on average, 13 of them by over 10, and by at most 26. Converging and vibrating the structures again in a triple-zeta basis on every atom moved 21 smaller cases' barriers by 1.2 kJ/mol (1.4%) on average, and by at most 4. The forces leave out the grid's response. Adding it, on a finer grid, moved 34 structures' free energies by 0.3 kJ/mol on average (0.4% of a typical barrier), and by at most 3.", "separate_reactants": {"about": "The zero of every level is the cluster alone at 1 mol/L, and the etchant together with its waters at 1 mol/L, each in the continuum. The etchant's waters are arranged as in a further search, for forms with fewer hydrogen bonds, whose softer vibrations lower the free energy. ", "cluster": {"centre": "Ge2", "centre's_charge": 0.15, "centre's_neighbours": [{"atoms": "Ge2–H7", "group": "H, which leaves", "length_ang": 1.546, "bond_order": 0.97, "charge": -0.08}, {"atoms": "Ge2–Ge1", "group": "GeH₃", "length_ang": 2.437, "bond_order": 0.99, "charge": 0.28, "angle_from_the_leaving_atom": 110}, {"atoms": "Ge2–Ge3", "group": "GeH₃", "length_ang": 2.437, "bond_order": 0.99, "charge": 0.28, "angle_from_the_leaving_atom": 110}, {"atoms": "Ge2–H8", "group": "H", "length_ang": 1.546, "bond_order": 0.97, "charge": -0.08, "angle_from_the_leaving_atom": 107}], "highest_filled_eV": -9.348, "lowest_empty_eV": 1.337}, "etchant_with_its_waters": {"molecules": "H₂O₂ + 2 H₂O", "highest_filled_eV": -10.592, "imaginary_modes_counted_as_real_per_cm": ["34i"]}}, "mechanism": "oxidation in one step", "lowest_path_found": [{"point": "the reactants' complex", "molecules": "Ge₃H₈ + H₂O₂ + 2 H₂O", "free_energy_at_25_C_kJ_per_mol": {"ωB97M-V": 33.1, "PBE0-D3(BJ)": 31.1, "r²SCAN-D4": 31.5, "LC-ωPBE-D3(BJ)": 33.5, "ωB97M-V in C-PCM": 52.2}, "energy_without_thermal_terms_by_ωB97M-V_kJ_per_mol": -28.4, "centre": "Ge2", "centre's_charge": 0.14, "centre's_neighbours": [{"atoms": "Ge2–H4", "group": "H, which leaves", "length_ang": 1.544, "bond_order": 0.96, "charge": -0.08}, {"atoms": "Ge2–Ge1", "group": "GeH₃", "length_ang": 2.44, "bond_order": 0.99, "charge": 0.27, "angle_from_the_leaving_atom": 110}, {"atoms": "Ge2–Ge3", "group": "GeH₃", "length_ang": 2.437, "bond_order": 1.0, "charge": 0.27, "angle_from_the_leaving_atom": 110}, {"atoms": "Ge2–H12", "group": "H", "length_ang": 1.547, "bond_order": 0.97, "charge": -0.07, "angle_from_the_leaving_atom": 107}], "imaginary_modes_counted_as_real_per_cm": ["19i"]}, {"point": "saddle 1", "what": "Between the two ends of its descents, Ge2–O6 forms, H4–O6 forms, Ge2–H4 breaks, O5–O6 breaks, H17 moves from O6 to O8, H18 moves from O7 to O5 and H21 moves from O8 to O7.", "unstable_mode_per_cm": "853i", "that_mode_mostly_changes": ["H4–O6", "Ge2–H4"], "free_energy_at_25_C_kJ_per_mol": {"ωB97M-V": 166.6, "PBE0-D3(BJ)": 129.7, "r²SCAN-D4": 91.4, "LC-ωPBE-D3(BJ)": 190.7, "ωB97M-V in C-PCM": 175.2}, "energy_without_thermal_terms_by_ωB97M-V_kJ_per_mol": 116.9, "centre": "Ge2", "centre's_charge": 0.19, "centre's_neighbours": [{"atoms": "Ge2–H4", "group": "H, which leaves", "length_ang": 1.667, "bond_order": 0.61, "charge": 0.05}, {"atoms": "Ge2–Ge1", "group": "GeH₃", "length_ang": 2.44, "bond_order": 0.98, "charge": 0.3, "angle_from_the_leaving_atom": 104}, {"atoms": "Ge2–Ge3", "group": "GeH₃", "length_ang": 2.437, "bond_order": 0.98, "charge": 0.3, "angle_from_the_leaving_atom": 106}, {"atoms": "Ge2–O6", "group": "OH(O)", "length_ang": 2.959, "bond_order": 0.13, "charge": -0.47, "hydrogen_bonds_accepted": 0, "angle_from_the_leaving_atom": 8}, {"atoms": "Ge2–H12", "group": "H", "length_ang": 1.545, "bond_order": 0.96, "charge": -0.07, "angle_from_the_leaving_atom": 105}], "other_changing_bonds": [{"atoms": "H4–O6", "length_ang": 1.333, "bond_order": 0.31}, {"atoms": "O5–O6", "length_ang": 1.785, "bond_order": 0.64}]}, {"point": "the products' complex", "molecules": "Ge₃H₈O + 3 H₂O", "free_energy_at_25_C_kJ_per_mol": {"ωB97M-V": -330.4, "PBE0-D3(BJ)": -331.0, "r²SCAN-D4": -332.2, "LC-ωPBE-D3(BJ)": -329.8, "ωB97M-V in C-PCM": -319.4}, "energy_without_thermal_terms_by_ωB97M-V_kJ_per_mol": -400.6, "centre": "Ge2", "centre's_charge": 0.57, "centre's_neighbours": [{"atoms": "Ge2–H4", "group": "H(O), which leaves", "length_ang": 2.356, "bond_order": 0, "charge": 0.38}, {"atoms": "Ge2–Ge1", "group": "GeH₃", "length_ang": 2.444, "bond_order": 0.96, "charge": 0.24}, {"atoms": "Ge2–Ge3", "group": "GeH₃", "length_ang": 2.442, "bond_order": 0.96, "charge": 0.26}, {"atoms": "Ge2–O6", "group": "OH", "length_ang": 1.845, "bond_order": 0.72, "charge": -0.86, "hydrogen_bonds_accepted": 1}, {"atoms": "Ge2–H12", "group": "H", "length_ang": 1.544, "bond_order": 0.95, "charge": -0.08}]}], "barrier": {"at_25_C_kJ_per_mol": {"ωB97M-V": 166.6, "PBE0-D3(BJ)": 129.7, "r²SCAN-D4": 91.4, "LC-ωPBE-D3(BJ)": 190.7, "ωB97M-V in C-PCM": 175.2}, "range_over_the_methods_kJ_per_mol": 99.3, "that_range_as_percent_of_ωB97M-V's_barrier": 60, "by_ωB97M-V_it_runs": "from the separate reactants to saddle 1", "its_parts_by_ωB97M-V_kJ_per_mol": {"energy_in_a_vacuum": 85.6, "the_continuum": 31.3, "zero_point_energy": -2.6, "thermal_enthalpy": -1.0, "minus_T_times_entropy": 53.3}, "the_same_rise_by_the_structures'_B3LYP-D4_kJ_per_mol": 120.9}, "rates": [{"celsius": 25, "barrier_by_ωB97M-V_kJ_per_mol": 166.6, "log10_of_the_rate_per_second_with_1_mol_per_L_of_etchant": {"ωB97M-V": -16.4, "PBE0-D3(BJ)": -9.9, "r²SCAN-D4": -3.2, "LC-ωPBE-D3(BJ)": -20.6, "ωB97M-V in C-PCM": -17.9}, "log10_of_the_dilute_rate_constant_from_the_separate_reactants_by_ωB97M-V_L_per_mol_s": -16.4}, {"celsius": 80, "barrier_by_ωB97M-V_kJ_per_mol": 176.6, "log10_of_the_rate_per_second_with_1_mol_per_L_of_etchant": {"ωB97M-V": -13.2, "PBE0-D3(BJ)": -7.8, "r²SCAN-D4": -2.1, "LC-ωPBE-D3(BJ)": -16.8, "ωB97M-V in C-PCM": -14.5}}], "net_reaction": {"about": "That bond's reaction with the neutral reagent, between separate molecules in the continuum with no explicit water, each at 1 mol/L but for water, which is pure. The path's own products may differ from these, as by taking up water. Against eight measured equilibria, ωB97M-V's net reactions are 28 kJ/mol (109%) too favourable for the four in which HF replaces a borate's OH, and 6 (47%) off on average for the rest.", "smiles": "OO + [GeH3][GeH2][GeH3] >> O + [OH][GeH]([GeH3])[GeH3]", "free_energy_at_25_C_kJ_per_mol": {"ωB97M-V": -351.1, "PBE0-D3(BJ)": -346.7, "r²SCAN-D4": -348.1, "LC-ωPBE-D3(BJ)": -351.4, "CCSD(T)": -360.8, "ωB97M-V in C-PCM": -342.4}, "energy_without_thermal_terms_by_ωB97M-V_kJ_per_mol": -367.5}, "starts_in_the_search": 8947, "doubts": ["Some of these results are doubtful; see the notes after them."], "series": ["Ge–H, with H or GeH₃ on the centre, in which what changes is the number of GeH₃ groups on the centre", "MH–H with two M′H₃ groups, in which what changes is the elements M and M′", "GeH(GeH₃)₂–H with each etchant"], "structures_ang": {"the separate cluster": ["Ge 0.078 -1.775 1.013", "Ge -0.942 0.286 0.205", "Ge 0.616 1.564 -1.163", "H 1.325 -1.458 1.865", "H -0.905 -2.591 1.881", "H 0.518 -2.656 -0.175", "H -2.202 -0.053 -0.624", "H -1.400 1.145 1.406", "H -0.028 2.865 -1.689", "H 1.074 0.728 -2.376", "H 1.867 1.945 -0.344"], "the reactants' complex": ["Ge -2.122 -1.043 0.653", "Ge -0.434 0.318 1.772", "Ge 1.710 -0.833 1.908", "H -0.265 1.660 1.029", "O -0.971 1.810 -1.851", "O -1.263 0.676 -2.689", "O 1.791 1.536 -1.182", "O 0.794 -0.911 -1.988", "H -1.464 -2.072 -0.289", "H -3.071 -0.161 -0.187", "H -2.967 -1.818 1.686", "H -0.921 0.658 3.201", "H 2.876 0.169 2.049", "H 1.958 -1.685 0.647", "H 1.736 -1.775 3.131", "H -1.486 1.630 -1.042", "H -0.535 0.033 -2.446", "H 0.859 1.794 -1.346", "H 1.899 1.616 -0.222", "H 1.326 -0.164 -1.624", "H 0.550 -1.438 -1.210"], "saddle 1": ["Ge 2.662 1.669 -2.301", "Ge 1.511 -0.075 -1.041", "Ge 2.342 -0.500 1.210", "H -0.033 0.524 -0.852", "O -3.050 0.850 -0.150", "O -1.327 0.594 -0.541", "O -3.538 -0.780 1.961", "O -1.372 -1.831 0.654", "H 4.112 1.225 -2.581", "H 2.681 2.968 -1.475", "H 1.943 1.925 -3.639", "H 1.333 -1.376 -1.856", "H 3.815 -0.951 1.144", "H 1.514 -1.604 1.898", "H 2.248 0.792 2.043", "H -2.942 1.778 0.119", "H -1.336 -0.314 -0.109", "H -3.449 -0.128 1.215", "H -4.390 -1.220 1.815", "H -0.595 -1.908 1.230", "H -2.130 -1.638 1.256"], "the products' complex": ["Ge -0.861 -1.556 -1.430", "Ge 1.288 -1.120 -0.351", "Ge 2.696 0.447 -1.587", "H 0.748 0.587 1.181", "O -2.423 1.420 1.072", "O 0.953 -0.373 1.303", "O -1.569 -0.957 2.162", "O 0.189 2.233 0.792", "H -1.727 -2.512 -0.581", "H -1.630 -0.234 -1.618", "H -0.638 -2.196 -2.816", "H 2.025 -2.425 0.021", "H 3.960 0.807 -0.781", "H 1.902 1.741 -1.865", "H 3.121 -0.168 -2.936", "H -2.917 1.915 1.743", "H -0.624 -0.834 1.882", "H -1.889 -1.698 1.625", "H -2.211 0.550 1.496", "H -0.779 2.034 0.838", "H 0.384 2.339 -0.152"]}, "notes_on_the_results": {"doubts": ["The structures' own method gives a barrier 46 kJ/mol lower, so ωB97M-V's own saddle may lie elsewhere."]}, "run_times": ["search by a learned potential (OrbMol-v2) plus a model of solvation, 4 runs (10 to 21 atoms): 18 to 1,824 s each on 16 vCPUs (AMD EPYC).", "convergence of saddles, with the descents to their ends, by B3LYP-D4 in C-PCM water, in PySCF (21 atoms): 839 s on 8 vCPUs (AMD EPYC).", "relaxation of the lowest candidates by B3LYP-D4 in C-PCM water, in PySCF, 2 runs (21 atoms): 349 to 430 s each on 8 vCPUs (AMD EPYC).", "vibrations by B3LYP-D4 in C-PCM water, in PySCF, 4 runs (12 to 21 atoms): 214 to 511 s each on 16 vCPUs (AMD EPYC).", "relaxation of the lowest candidates by B3LYP-D4 in C-PCM water, in PySCF, 5 runs (3 to 12 atoms): 17 to 74 s each on 4 vCPUs (AMD EPYC).", "vibrations by B3LYP-D4 in C-PCM water, in PySCF, 4 runs (3 to 11 atoms): 7 to 227 s each on 4 vCPUs (AMD EPYC).", "search by a learned potential (OrbMol-v2) plus a model of solvation, 2 runs (3 to 4 atoms): 10 to 60 s each on 4 vCPUs (AMD EPYC).", "def2-TZVPD single points in PySCF, in four functionals in SMD water, and in ωB97M-V also in C-PCM and a vacuum, 8 runs (3 to 21 atoms): 18 to 558 s each on 4 vCPUs (AMD EPYC, Intel Xeon)."]}